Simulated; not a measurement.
{"formula": "NpHTeI", "space_group": "R3m", "property": "band gap", "method": {"name": "HSE06, without phonons or spin–orbit coupling", "program": "dft", "known_error": "We have no test on such magnets, and in our tests on four magnetic dioxides of actinides HSE06 missed the measured gap by 0.3 eV on average."}, "notes": ["The least direct gap is taken within one spin.", "HSE06's band edges were sought on its k-mesh, at points where the ground state's bands lie at or near their edges, and where its own levels pointed to a narrower gap. So a place that symmetry doesn't fix is usually taken from those bands, and is only rough.", "HSE06 with spin–orbit coupling isn't set up here for magnets.", "Spin–orbit coupling, which is left out, splits a partly filled f shell, and may change this gap markedly.", "Coordinates of k are in the reciprocal axes of the conventional cell.", "The remaining notes are on the crystal's structure and ground state.", "A partly filled 5f shell has several states in r²SCAN, and a calculation can end in one that is up to 0.1 eV per atom above the lowest, with another gap and another ranking of the magnetic orders. In our tests, r²SCAN's volumes for metals with moments on uranium, plutonium or americium ran from 6% too small to 15% too large.", "The ground state's moments on neptunium are the spins alone, without the orbital moments that spin–orbit coupling brings. The real moments on neptunium, and their order, may be quite different, and in many such metals they vanish.", "DFT can miss strong correlation in the 5f bands of neptunium, so the real states at the Fermi level may be quite different.", "r²SCAN+rVV10 can give a metal moments that are too large, or that the real one lacks, and can choose the wrong order."], "caution": "Some of these results are doubtful; see the notes after them.", "values": {"band_gap_eV": 0.52, "gap_type": "indirect", "valence_top_at": "near k = (0.49, 0, 0.54)", "conduction_bottom_at": "zone-boundary point k = (0, 0.5, 1)", "least_direct_gap_eV": 0.55, "least_direct_gap_at": "near k = (0.49, 0, 0.54)", "band_gap_with_spin_orbit_eV": null}, "structure": {"cell": {"a": 3.973, "c": 23.093}, "sites": [["Np", "3a", 0, 0, 0], ["H", "3a", 0, 0, 0.33], ["Te", "3a", 0, 0, 0.7565], ["I", "3a", 0, 0, 0.5713]], "relaxed_in": "r²SCAN+rVV10", "starting_structure": "a calculated one from the Alexandria database"}, "ground_state": {"method": "r²SCAN+rVV10", "program": "dft", "energy_above_hull_meV_per_atom": 134, "band_gap_eV": 0.0, "band_gap_with_spin_orbit_eV": 0.0, "magnetic_order": "ferromagnetic", "kind_of_order_is_decided_in_this_method": false}, "notes_on_the_results": {"notes": ["Both edges belong to the majority spin.", "HSE06's state is the lower of two that were found with the d or f orbitals filled differently, by 3 meV per atom.", "The structure was relaxed as a metal's, since r²SCAN+rVV10 leaves it no gap.", "The remaining notes are on the crystal's structure and ground state.", "The magnetic order is undecided, since an order that lay near or below parallel spins in rougher runs has no final run on this structure."]}, "run_times": {"this_property": ["HSE06 single point with band energies, 4 runs (4 atoms, 144 k-points, spin-polarised): from 7.8 min (bands at 5 k-points) to 11 min (bands at 16 k-points) on 16 vCPUs (Intel Xeon), summing to 36 min.", "PBEsol+U single point, 2 runs (4 atoms, 30 k-points, spin-polarised): 13 to 68 s each on 4 vCPUs (Intel Xeon).", "PBEsol+U search for the lowest filling of the orbitals (4 atoms, 30 k-points, spin-polarised, light settings): 80 s on 4 vCPUs (Intel Xeon).", "Together these used 9.9 vCPU-hours."]}}